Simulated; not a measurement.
{"material": "amorphous SiO₂/largely crystalline HfO₂ with an oxide layer of 50% Nb and 50% Tm, at 10.9×10¹⁴ cations/cm²", "family": "thinner and thicker dipole layers between amorphous silica and largely crystalline hafnia", "design": {"dopant": "Nb", "codopant": "Tm", "share": 50, "cations": 12}, "added_cations_1e14_per_cm2": {"Nb": 5.44, "Tm": 5.44}, "method": "Learned potentials made this structure. NEP89 quenched the two films, and PET-MAD relaxed them, and then, with every mass set to 25 u, melted the middle of the stack at 5000 K, held it at 3200 K for 4.5 ps, cooled it to 1400 K in 9 ps and then to 100 K, and relaxed it. r²SCAN in our DFT code at 500 eV (PAW, Γ point, dipole correction) then relaxed it for up to 12 steps, towards 0.12 eV/Å. Atoms tagged 0 stayed where the potentials put them, and those tagged 2 moved as one body. The undoped stacks' and crystalline oxides' values were calculated beforehand in our DFT code, with the same PAW files. A threshold shift is the vacuum step of a blank, which is the same stack with a layer of HfO₂, less this stack's. The learned potential is poor for open 4f shells, so it melted Lu in place of Tm, and only the DFT relaxation tells the two apart. There Tm is trivalent, with its 4f electrons held in the core, so their levels are left out of the gap. The blank's layer has as many cations as this one. What HSE06 adds to the blank is taken from a blank with eight. No cell was tested for whether bonds still join the silica to the hafnia.", "check_against_measurements": "At this dose the method failed its check. With La, Al and Y, mean shifts from the blank were 0.37 V off, where predicting no shift gives 0.29, though the three came out in the measured order. From the stack with no layer, which wasn't the check's zero, they were 0.20 V off. The measured values were interpolated or scaled from other doses, and the other elements and quantities are unchecked at this one. No measured shift was compared for Nb. No measured shift was compared for Tm.", "limits": "There is no silicon channel, gate metal or fixed charge, and the layer was put at the interface by hand. The potentials have no explicit long-range electrostatics. PET-MAD's energies favour large dipoles more than r²SCAN's do, so it probably exaggerates differences between layers. The slab's free faces can set its gap. The melt's height is fixed by an assumed volume for each oxide, which the added thickness mostly repeats.", "note": "This is one small glass. Its step scatters from glass to glass by 0.6 to 1.2 V, depending on the layer, so only the mean of many is a prediction. A state's shares are as our DFT code divides it among the atoms, and another division would give other shares.", "caution": "Some of these results are doubtful; see the notes after them.", "zero_of_the_shifts": "The blank only adds HfO₂ to HfO₂, which should shift nothing, yet its vacuum step lies 0.41 ± 0.05 V from that of the stack with no layer, for an unknown cause. So the zero of these shifts is unsure by about that much, and those from the blank were mostly more negative than the measured ones. This layer's mean shift is negative from the blank and positive from the stack with no layer, so the calculation doesn't show which way it moves a threshold.", "threshold_shift_of_all_cells_V": {"mean": -0.107, "standard_error": 0.078, "cells": 128, "mean_from_the_stack_with_no_layer": 0.303}, "r2SCAN": {"vacuum_step_hafnia_less_silica_eV": -1.093, "slab_gap_eV": 3.083, "highest_filled_state_shares": {"O": 0.95, "Si": 0.0, "Hf": 0.05, "Tm": 0.0, "Nb": 0.0}, "lowest_empty_state_shares": {"O": 0.32, "Si": 0.01, "Hf": 0.02, "Tm": 0.01, "Nb": 0.63}, "threshold_shift_V": -1.699, "largest_force_left_eV_per_angstrom": 0.575, "dopants": {"Nb": {"effective_coordination_number": 4.79, "oxygen_bond_angstrom": 1.92, "share_of_its_oxygens_on_Si": 0.25, "share_of_its_oxygens_on_Hf": 0.54}, "Tm": {"effective_coordination_number": 5.27, "oxygen_bond_angstrom": 2.184, "share_of_its_oxygens_on_Si": 0.44, "share_of_its_oxygens_on_Hf": 0.38}}, "Si_O_Si_bridges": 39, "oxygens_on_one_Si": 18, "O_O_bonds": 0}, "structure_from_the_learned_potentials": {"cell_angstrom": [10.5, 10.5, 31.0], "elements": "O O O O O O Si O O O O Si O Si O O O O O O Si Si O O O Si O O Si Si O O Si O O O Si Si O O O Si O Si O Si O O O O O Si Si Si O O Si Si O Si O Si O Si O O O Si O O O Si O Hf Hf O O Hf O Hf Hf O O Hf O O Hf O O O O O Hf Hf Hf O O O O O O Hf O Hf O O O Hf O Hf O Hf Hf Hf O O Hf O O O O O O Hf O O O O O O O O Hf O O O Hf Hf O O Hf Hf O O O Tm O Nb O O O O O Nb O O O O O O O Nb O Nb O Nb Tm Tm O O Tm O Tm O O Tm O Nb O O", "tags": "011100101001001010101011100101000010110010110100011001110010010011011101122211221122222221111111222122221222111221111121211112221121122121222111111111111111111111111111111111111111", "positions_angstrom": [[5.513, 0.102, 5.629], [9.631, 0.911, 10.094], [7.739, 5.974, 12.362], [6.609, 7.19, 10.307], [1.048, 9.253, 6.392], [4.401, 6.578, 8.517], [4.298, 3.528, 9.773], [0.268, 1.223, 5.587], [5.078, 0.291, 12.286], [9.171, 1.807, 7.574], [7.974, 6.078, 5.459], [3.816, 0.971, 11.487], [6.774, 4.021, 6.438], [9.333, 6.546, 8.201], [7.672, 1.049, 12.086], [2.059, 8.61, 8.706], [9.161, 7.969, 11.799], [5.366, 3.629, 8.519], [9.124, 6.527, 9.856], [2.837, 3.448, 9.079], [5.262, 7.615, 9.455], [8.251, 4.642, 6.238], [4.307, 4.713, 10.889], [4.648, 6.516, 12.75], [5.434, 3.843, 13.091], [6.03, 10.327, 8.643], [4.247, 4.987, 6.475], [6.505, 10.482, 10.153], [10.263, 1.562, 8.726], [2.682, 8.957, 10.183], [8.074, 7.434, 7.646], [4.642, 2.486, 6.22], [9.298, 1.867, 5.954], [9.106, 3.44, 5.516], [10.11, 0.136, 12.656], [2.879, 0.58, 6.128], [6.55, 10.366, 11.763], [7.908, 5.872, 14.042], [4.71, 0.629, 8.102], [7.489, 8.835, 5.532], [0.276, 5.012, 12.779], [4.408, 0.924, 6.512], [1.615, 8.451, 11.219], [0.392, 3.402, 12.551], [7.22, 0.104, 7.589], [0.586, 2.51, 18.152], [5.75, 8.758, 8.406], [9.016, 5.047, 7.627], [2.831, 7.26, 6.572], [1.447, 3.147, 11.354], [0.591, 5.187, 15.713], [1.318, 0.357, 6.508], [1.547, 7.996, 7.298], [1.443, 3.832, 9.836], [8.108, 4.324, 14.418], [1.225, 5.395, 9.94], [7.268, 7.373, 6.213], [4.265, 6.544, 6.895], [6.858, 9.016, 12.546], [5.257, 3.793, 6.907], [1.049, 0.831, 8.045], [4.413, 4.953, 12.531], [5.643, 7.14, 6.253], [7.098, 10.354, 5.977], [4.502, 2.176, 10.662], [4.156, 8.262, 10.439], [0.276, 7.023, 7.581], [9.326, 1.101, 11.692], [2.961, 4.742, 13.394], [0.242, 3.06, 9.1], [8.124, 0.929, 5.315], [8.022, 7.014, 11.119], [2.226, 4.922, 22.0], [0.42, 1.891, 25.254], [0.421, 7.146, 25.252], [5.673, 3.044, 25.676], [2.486, 8.926, 17.771], [9.4, 8.664, 20.155], [9.174, 8.296, 25.677], [9.172, 9.731, 24.148], [0.203, 5.907, 21.54], [8.012, 5.839, 17.166], [2.166, 8.293, 25.678], [7.42, 7.147, 25.257], [7.42, 0.642, 23.668], [3.92, 0.642, 23.665], [2.171, 4.48, 24.155], [5.671, 8.295, 25.685], [9.171, 5.853, 25.626], [3.709, 2.315, 19.993], [5.565, 10.138, 22.024], [0.808, 7.681, 20.731], [10.009, 10.032, 16.932], [10.006, 6.647, 16.802], [7.384, 5.568, 21.517], [7.592, 9.579, 20.202], [7.424, 3.368, 23.861], [3.921, 5.893, 23.67], [0.424, 5.884, 23.673], [8.887, 6.93, 21.001], [0.422, 3.359, 23.863], [3.92, 7.144, 25.257], [5.668, 0.604, 25.622], [2.17, 9.729, 24.147], [1.327, 10.205, 15.119], [0.421, 8.608, 23.854], [2.173, 5.851, 25.627], [5.672, 4.484, 24.151], [3.446, 4.953, 19.768], [3.798, 0.857, 21.54], [0.588, 4.619, 20.126], [5.67, 9.732, 24.153], [9.174, 4.482, 24.154], [7.552, 0.592, 21.534], [3.917, 10.229, 19.863], [9.081, 1.828, 21.382], [4.125, 5.916, 21.471], [6.726, 1.309, 15.072], [2.169, 3.041, 25.683], [5.566, 0.207, 17.571], [3.921, 3.367, 23.866], [9.459, 8.376, 18.099], [9.165, 4.699, 22.127], [2.21, 8.966, 19.908], [8.313, 0.452, 17.574], [9.17, 0.601, 25.621], [3.922, 8.615, 23.868], [0.42, 0.634, 23.669], [1.93, 3.468, 18.098], [5.597, 4.581, 22.031], [7.42, 5.894, 23.673], [2.07, 2.186, 21.846], [5.213, 1.748, 18.742], [9.171, 3.043, 25.68], [5.669, 5.853, 25.625], [3.808, 9.104, 14.91], [7.421, 1.898, 25.25], [7.877, 4.015, 18.076], [7.42, 8.615, 23.866], [2.169, 0.599, 25.619], [3.92, 1.894, 25.251], [0.317, 0.929, 21.46], [2.224, 10.05, 21.83], [9.064, 6.856, 14.659], [6.325, 8.703, 15.853], [2.71, 5.413, 17.671], [4.817, 6.046, 17.11], [2.127, 3.555, 20.378], [0.814, 2.087, 19.736], [2.862, 1.261, 12.766], [9.465, 2.699, 12.148], [6.213, 3.059, 17.719], [9.692, 3.302, 17.924], [2.071, 1.38, 14.464], [3.577, 7.63, 20.489], [3.213, 1.977, 15.606], [1.118, 7.339, 13.494], [6.25, 1.564, 20.345], [5.923, 6.987, 21.305], [8.803, 9.866, 15.364], [2.657, 6.728, 15.68], [1.564, 5.719, 14.229], [0.348, 8.259, 15.943], [6.99, 0.003, 16.31], [6.399, 7.832, 18.42], [2.388, 8.615, 15.932], [5.399, 8.081, 13.789], [0.49, 6.768, 11.294], [6.534, 6.454, 14.755], [0.599, 1.21, 17.208], [7.076, 2.775, 13.576], [0.959, 6.416, 18.037], [9.867, 8.808, 13.752], [0.851, 2.786, 13.988], [9.351, 9.848, 22.002], [5.574, 8.752, 20.176], [0.394, 10.077, 19.826], [6.345, 6.958, 16.848], [3.027, 0.038, 10.437], [7.494, 4.617, 19.809]]}, "structure_after_r2SCAN": {"cell_angstrom": [10.5, 10.5, 31.0], "elements": "O O O O O O Si O O O O Si O Si O O O O O O Si Si O O O Si O O Si Si O O Si O O O Si Si O O O Si O Si O Si O O O O O Si Si Si O O Si Si O Si O Si O Si O O O Si O O O Si O Hf Hf O O Hf O Hf Hf O O Hf O O Hf O O O O O Hf Hf Hf O O O O O O Hf O Hf O O O Hf O Hf O Hf Hf Hf O O Hf O O O O O O Hf O O O O O O O O Hf O O O Hf Hf O O Hf Hf O O O Tm O Nb O O O O O Nb O O O O O O O Nb O Nb O Nb Tm Tm O O Tm O Tm O O Tm O Nb O O", "tags": "011100101001001010101011100101000010110010110100011001110010010011011101122211221122222221111111222122221222111221111121211112221121122121222111111111111111111111111111111111111111", "positions_angstrom": [[5.513, 0.102, 5.629], [9.574, 0.961, 10.057], [7.82, 5.851, 12.254], [6.562, 7.17, 10.306], [1.048, 9.253, 6.392], [4.401, 6.578, 8.517], [4.296, 3.55, 9.762], [0.268, 1.223, 5.587], [5.095, 0.263, 12.238], [9.171, 1.807, 7.574], [7.974, 6.078, 5.459], [3.805, 1.058, 11.575], [6.774, 4.021, 6.438], [9.333, 6.546, 8.201], [7.656, 1.239, 11.962], [2.059, 8.61, 8.706], [9.096, 7.964, 11.641], [5.366, 3.629, 8.519], [9.092, 6.432, 9.818], [2.837, 3.448, 9.079], [5.223, 7.634, 9.452], [8.251, 4.642, 6.238], [4.327, 4.8, 10.789], [4.627, 6.683, 12.554], [5.472, 4.055, 13.009], [6.03, 10.327, 8.643], [4.247, 4.987, 6.475], [6.541, 10.532, 10.119], [10.263, 1.562, 8.726], [2.651, 9.069, 10.173], [8.074, 7.434, 7.646], [4.642, 2.486, 6.22], [9.298, 1.867, 5.954], [9.106, 3.44, 5.516], [10.085, 0.262, 12.543], [2.879, 0.58, 6.128], [6.604, 10.49, 11.717], [7.884, 5.952, 13.937], [4.71, 0.629, 8.102], [7.489, 8.835, 5.532], [0.288, 5.11, 12.653], [4.408, 0.924, 6.512], [1.551, 8.595, 11.178], [0.465, 3.494, 12.528], [7.22, 0.104, 7.589], [0.43, 2.921, 17.42], [5.75, 8.758, 8.406], [9.016, 5.047, 7.627], [2.831, 7.26, 6.572], [1.478, 3.157, 11.322], [0.785, 5.498, 15.649], [1.318, 0.357, 6.508], [1.547, 7.996, 7.298], [1.443, 3.84, 9.803], [8.003, 4.446, 14.525], [1.218, 5.402, 9.884], [7.268, 7.373, 6.213], [4.265, 6.544, 6.895], [7.02, 9.187, 12.513], [5.257, 3.793, 6.907], [1.049, 0.831, 8.045], [4.433, 5.115, 12.405], [5.643, 7.14, 6.253], [7.098, 10.354, 5.977], [4.509, 2.242, 10.721], [4.134, 8.37, 10.402], [0.276, 7.023, 7.581], [9.305, 1.245, 11.63], [3.002, 4.849, 13.243], [0.241, 3.063, 9.084], [8.124, 0.929, 5.315], [8.002, 6.939, 11.032], [1.906, 5.233, 21.239], [0.116, 2.214, 24.452], [0.117, 7.469, 24.45], [5.369, 3.367, 24.874], [2.178, 9.567, 17.096], [9.019, 8.97, 19.527], [8.87, 8.619, 24.875], [8.868, 10.054, 23.347], [-0.093, 6.204, 20.75], [7.994, 6.096, 16.776], [1.862, 8.617, 24.877], [7.116, 7.47, 24.456], [7.116, 0.965, 22.866], [3.616, 0.965, 22.864], [1.867, 4.803, 23.354], [5.367, 8.618, 24.883], [8.867, 6.176, 24.824], [3.294, 2.559, 19.162], [5.241, 10.384, 21.259], [0.428, 8.086, 20.211], [10.122, 10.33, 16.609], [9.968, 6.964, 16.525], [7.096, 5.778, 20.649], [7.294, 10.01, 19.514], [7.12, 3.691, 23.059], [3.617, 6.216, 22.869], [0.12, 6.208, 22.871], [8.574, 7.163, 20.16], [0.118, 3.682, 23.062], [3.616, 7.467, 24.455], [5.364, 0.927, 24.821], [1.866, 10.052, 23.345], [1.234, 10.455, 14.687], [0.117, 8.932, 23.052], [1.87, 6.175, 24.825], [5.368, 4.808, 23.35], [3.306, 5.149, 19.161], [3.55, 1.167, 20.709], [0.353, 4.982, 19.291], [5.366, 10.055, 23.351], [8.87, 4.805, 23.353], [7.148, 1.057, 20.722], [3.552, 10.495, 19.088], [8.781, 2.142, 20.538], [3.894, 6.251, 20.748], [6.644, 1.398, 14.727], [1.865, 3.364, 24.882], [5.672, 0.165, 17.335], [3.617, 3.69, 23.064], [9.235, 8.604, 17.504], [8.875, 4.982, 21.323], [1.865, 9.16, 19.186], [8.445, 0.867, 17.142], [8.866, 0.924, 24.819], [3.618, 8.938, 23.066], [0.116, 0.958, 22.867], [1.746, 3.88, 17.443], [5.319, 4.862, 21.255], [7.116, 6.217, 22.871], [1.756, 2.501, 21.115], [4.689, 1.863, 17.8], [8.867, 3.366, 24.879], [5.365, 6.176, 24.823], [3.689, 9.503, 14.479], [7.117, 2.221, 24.448], [7.616, 4.116, 17.242], [7.116, 8.939, 23.064], [1.865, 0.922, 24.818], [3.616, 2.217, 24.45], [0.02, 1.227, 20.657], [1.873, 10.359, 21.018], [9.094, 6.91, 14.452], [6.282, 8.906, 15.49], [2.636, 5.848, 17.226], [4.826, 6.297, 16.823], [1.872, 3.85, 19.688], [0.529, 2.397, 18.97], [3.011, 1.458, 12.942], [9.504, 2.817, 12.156], [5.939, 3.1, 16.984], [9.497, 3.592, 17.14], [2.146, 1.599, 14.636], [3.3, 7.875, 19.645], [3.338, 1.876, 15.974], [1.117, 7.468, 13.299], [5.621, 1.846, 19.667], [5.661, 7.252, 20.468], [8.761, 10.015, 15.105], [2.84, 6.976, 15.236], [1.61, 5.867, 14.028], [0.264, 8.501, 15.491], [7.075, 0.178, 15.998], [6.527, 8.076, 18.023], [2.282, 8.824, 15.406], [5.302, 8.362, 13.534], [0.48, 6.852, 11.159], [6.514, 6.665, 14.442], [0.651, 1.658, 16.406], [7.114, 2.957, 13.381], [1.096, 7.171, 17.694], [9.738, 8.928, 13.517], [0.989, 3.02, 13.992], [9.099, 10.193, 21.229], [5.286, 9.129, 19.4], [0.05, 10.351, 18.866], [6.359, 7.19, 16.492], [2.977, 0.143, 10.528], [7.233, 4.704, 19.003]]}, "notes_on_the_results": {"known_limit": "Where our DFT code holds a lanthanide's 4f shell in the core, it uses pslibrary's PAW files with an added f projector. That projector was set by agreement with VASP, so a repeat in VASP isn't wholly independent. "}, "run_times": ["melt and quench of 2 cells with the learned potential PET-MAD, 64 runs (180 atoms): 2,581 to 5,042 s each on 4 vCPUs (AMD EPYC, Intel Xeon).", "r²SCAN relaxation in our DFT code, 128 runs (180 atoms): 157 to 736 s each on 16 vCPUs (AMD EPYC, Intel Xeon).", "HSE06 single point in our DFT code, 4 runs (180 atoms): 952 to 1,019 s each on 16 vCPUs (AMD EPYC)."]}